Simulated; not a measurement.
{"formula": "V", "space_group": "Im-3m", "property": "sound speeds, the Debye temperature, and rough estimates of the thermal conductivity", "method": {"name": "Christoffel's equation for sound, starting from the crystal as relaxed in BEEF-vdW", "program": "VASP 6.6.1", "run_in": "BEEF-vdW", "by_quantity": ["Debye temperature, longitudinal speed of sound, transverse speed of sound: BEEF-vdW, from the elastic constants"], "in_general": "The elastic constants, from strained cells in the ground state's own method, give the speeds and the Debye temperature. Cahill's model gives the conductivity of a glass, and Slack's formula a rough one for the crystal, with no scattering calculated and the anharmonicity guessed from Poisson's ratio. In our test on 51 measured crystals, with r²SCAN's elastic constants, Slack's was typically off by a factor of 2.6, either way. The ground state's own program gives the stresses. Our own scripts fit the elastic constants to them, and apply the published formulas."}, "structure": {"cell": {"a": 3}, "sites": [["V", "2a", 0, 0, 0]], "relaxed_in": "BEEF-vdW", "starting_structure": "a measured one from the Crystallography Open Database"}, "values": {"longitudinal_sound_speed_of_a_polycrystal_in_km/s": 6.02, "shear_sound_speed_of_a_polycrystal_in_km/s": 2.31, "Debye_mean_of_the_sound_speeds_in_km/s": 2.57, "highest_sound_speed_in_any_direction_in_km/s": 6.5, "lowest_sound_speed_in_any_direction_in_km/s": 1.86, "acoustic_impedance_of_a_polycrystal_in_MRayl": 37.7, "Debye_temperature_from_the_elastic_constants_in_K": 321, "least_lattice_thermal_conductivity_at_300_K_by_Cahill's_model_in_W/(m_K)": 0.9, "lattice_thermal_conductivity_at_300_K_by_Slack's_formula_in_W/(m_K)": null}, "notes_on_the_results": {"notes": ["Sound, from the elastic constants by VASP's BEEF-vdW: in a polycrystal 6.02 km/s lengthwise and 2.31 in shear, from a bulk modulus of 183 GPa, a shear modulus of 33.4 GPa and a density of 6.26 g/cm³. Its acoustic impedance is 37.7 MRayl.", "The three waves' speeds in km/s are 6.50, 1.86 and 1.86 along a. Over all directions they range from 1.86 to 6.50.", "Debye temperature: 321 K, from a mean speed of 2.57 km/s, which is over the single crystal's directions and weights the slowest waves most.", "Cahill's model gives 0.90 W/(m K) at 300 K for the conductivity that its lattice would have as a glass, which is roughly the least that it could have.", "In BEEF-vdW it is a metal, whose electrons carry and scatter heat, so Slack's estimate is left out."]}, "run_times": {"this_calculation": ["The learned potential PET-OMat, finite-difference Hessian to precondition DFT's relaxation, 2 runs (1 atom): 1 s each on 4 vCPUs (AMD EPYC).", "VASP, BEEF-vdW relaxation in a fixed cell for the elastic constants, 2 runs (1 atom, 31×31×31 k-mesh, 1 step): 1.7 min each on 16 vCPUs (Intel Xeon).", "Together these used 54 vCPU-minutes."]}}